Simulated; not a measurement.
{"formula": "Mn5W(PO4)6", "space_group": "P1", "property": "orbital make-up of the electronic states", "method": {"name": "r²SCAN+U (U = 1.7 eV on Mn and 3 eV on W), with Löwdin's projections of the states", "program": "our DFT code", "known_error": "In our tests on eleven compounds of Cr to Ni, VASP's U, which acts on other orbitals than our DFT code's, gave the d states 1 to 9 points more of the valence edge, in one made the lowest empty state another band's, and moved the d states' centre up by up to 0.4 eV and the anion's p down by up to 0.6 in the five where those were compared, while another choice of orbitals often changes a share by 10 to 60% of itself."}, "notes": ["Our DFT code projects the states on free atoms' orbitals, made orthogonal by Löwdin's method, and our own script averages over energy, so counts and shares are approximate.", "A shell's centre is the mean energy of the middle 80% of its filled states, over all its element's atoms, and its marks are the means around their 10% and 90% points. Its count includes its share of the bonds, so a formally empty shell has one too.", "What a shell has below the lowest energy that is counted, as in the 2s bands of N, O and F, is left out, so its count can be short.", "Energies are from the valence-band top, and states are counted down to −12 eV. A shell may have gaps between its marks, so its centre is a mean and needn't be a level. Weight in a distant band can pull a mark far out, and the centre too.", "The U lowers the filled states of the shell that it acts on and raises the empty ones, so these figures depend on its size.", "The shares of the highest filled and the lowest empty state are means over any states that are degenerate with them. Those within 0.3 eV can differ, since a flatter band nearby can outweigh that state.", "The rest of the states lies in shells that aren't named, such as most elements' outer s, or in no orbital, as between the atoms. Most metals' empty p shells aren't projected on, so their neighbours' counts and shares take in part of that weight.", "These states are calculated without spin–orbit coupling, which would split W 5d.", "The remaining notes are on the crystal's structure and ground state.", "In our tests on oxides of divalent Mn or Ni, the gap in r²SCAN with a U was mostly too narrow, by up to 1.8 eV.", "r²SCAN+U can choose the wrong magnetic order, or give one to a crystal that really has none.", "With a U, an order of the d orbitals can distort a crystal far more than it really does."], "caution": "The crystal's structure or ground state is in some doubt; see the notes after the results.", "values": {"filled_shells": {"Mn 3d": {"electrons_per_atom": 5.0, "centre_eV": -3.41, "lower_mark_eV": -6.5, "upper_mark_eV": -1.0}, "W 5d": {"electrons_per_atom": 3.0, "centre_eV": -7.28, "lower_mark_eV": -10.9, "upper_mark_eV": -3.5}, "P 3p": {"electrons_per_atom": 1.0, "centre_eV": -6.58, "lower_mark_eV": -9.0, "upper_mark_eV": -3.4}, "O 2p": {"electrons_per_atom": 5.1, "centre_eV": -4.56, "lower_mark_eV": -8.4, "upper_mark_eV": -2.0}}, "shares_within_0.3_eV_of_the_valence_band_top_percent": {"Mn 3d": 62, "O 2p": 30, "P 3p": 2, "W 5d": 1, "the rest": 5}, "shares_within_0.3_eV_of_the_conduction_band_bottom_percent": {"Mn 3d": 58, "O 2p": 29, "W 5d": 2, "P 3p": 2, "the rest": 9}, "shares_of_the_highest_filled_state_percent": {"Mn 3d": 62, "O 2p": 31, "P 3p": 2, "W 5d": 1, "the rest": 5}, "shares_of_the_lowest_empty_state_percent": {"Mn 3d": 60, "O 2p": 26, "P 3p": 2, "W 5d": 2, "the rest": 11}, "other_spins_edge_below_the_valence_band_top_eV": 0.64, "other_spins_edge_above_the_conduction_band_bottom_eV": 0.82, "top_and_bottom_have_opposite_spins": true}, "structure": {"cell": {"a": 8.543, "b": 8.557, "c": 8.663, "alpha": 91.52, "beta": 118.24, "gamma": 119.57}, "sites": [["Mn", "1a", 0, 0, 0], ["Mn", "1a", 0.005, 0.5147, 0.5007], ["Mn", "1a", 0.4213, 0.7986, 0.2083], ["Mn", "1a", 0.7117, 0.6563, 0.3531], ["Mn", "1a", 0.7505, 0.1722, 0.8887], ["W", "1a", 0.4192, 0.2967, 0.7107], ["P", "1a", 0.205, 0.8932, 0.3985], ["P", "1a", 0.2148, 0.4027, 0.3154], ["P", "1a", 0.497, 0.1967, 0.1037], ["P", "1a", 0.5157, 0.7097, 0.9047], ["P", "1a", 0.9128, 0.1213, 0.605], ["P", "1a", 0.92, 0.6056, 0.808], ["O", "1a", 0.0284, 0.7274, 0.4149], ["O", "1a", 0.0479, 0.2379, 0.1273], ["O", "1a", 0.0916, 0.4622, 0.3503], ["O", "1a", 0.0933, 0.9537, 0.247], ["O", "1a", 0.1051, 0.6119, 0.9647], ["O", "1a", 0.1607, 0.1939, 0.6923], ["O", "1a", 0.2667, 0.1373, 0.0258], ["O", "1a", 0.307, 0.3248, 0.4757], ["O", "1a", 0.3074, 0.6765, 0.7559], ["O", "1a", 0.3489, 0.0596, 0.5947], ["O", "1a", 0.3602, 0.8611, 0.3964], ["O", "1a", 0.4094, 0.5591, 0.322], ["O", "1a", 0.5265, 0.5435, 0.8333], ["O", "1a", 0.5334, 0.0442, 0.1399], ["O", "1a", 0.5379, 0.2405, 0.9391], ["O", "1a", 0.5483, 0.6996, 0.0907], ["O", "1a", 0.6579, 0.388, 0.2594], ["O", "1a", 0.7052, 0.9004, 0.9263], ["O", "1a", 0.7084, 0.4028, 0.7622], ["O", "1a", 0.7781, 0.9305, 0.4569], ["O", "1a", 0.8814, 0.112, 0.7639], ["O", "1a", 0.8929, 0.7614, 0.847], ["O", "1a", 0.8946, 0.2739, 0.5323], ["O", "1a", 0.8975, 0.5929, 0.6201]], "relaxed_in": "r²SCAN+U (U = 1.7 eV on Mn and 3 eV on W)", "starting_structure": "a calculated one from the Materials Project"}, "ground_state": {"method": "r²SCAN+U", "program": "our DFT code", "energy_above_hull_meV_per_atom": 54, "magnetic_order": "ferrimagnetic", "kind_of_order_is_decided_in_this_method": false}, "notes_on_the_results": {"notes": ["The remaining notes are on the crystal's structure and ground state.", "The crystal's relaxation began in space group R3 with 36 atoms in the primitive cell, and didn't keep that symmetry.", "The electrons with a U may settle in several states, and this is the lowest that a search found in this cell."]}, "run_times": {"this_property": ["Our DFT code, r²SCAN+U single point with density of states (72 atoms, 48 k-points, 256-point k-mesh for the density of states, spin-polarised): 55 min on 16 vCPUs (AMD EPYC)."]}}